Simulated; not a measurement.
{"formula": "YSc3Se6", "space_group": "P2_1/m", "property": "elastic stiffness", "method": {"name": "r²SCAN, from the stresses under strains of about 1% with the atoms relaxed, at 0 K", "program": "dft", "known_error": "In our tests of r²SCAN on semiconductors and insulators without moments, the bulk modulus was typically 6% from the measured one (167 crystals), and the shear modulus 4%, mostly too high (57)."}, "notes": ["The constants are the independent ones, in Voigt's notation, with x along a and y in the plane of a and b.", "The first three moduli are a polycrystal's, as Hill's means of Reuss's and Voigt's bounds, and they give the sound speeds and the Debye temperature. The hydrostatic bulk modulus is a single crystal's, in the limit of zero pressure. The minimum conductivity is Cahill's estimate of what vibrations alone would carry in the same solid fully disordered, at high temperature, and isn't the crystal's.", "An elastically stable crystal can still have unstable vibrations."], "values": {"bulk_modulus_GPa": 59.8, "shear_modulus_GPa": 31.7, "young_modulus_GPa": 80.7, "poisson_ratio": 0.27, "elastically_stable": true, "elastic_constants_GPa": {"C11": 73.1, "C12": 31.2, "C13": 44.1, "C22": 127, "C23": 43.9, "C33": 123, "C44": 42.7, "C55": 29.3, "C66": 26.2, "C15": 7.9, "C25": -0.3, "C35": -4.8, "C46": 1.4}, "density_g_per_cm3": 4.87, "hydrostatic_bulk_modulus_GPa": 57.1, "bulk_modulus_bounds_GPa": [57.1, 62.4], "shear_modulus_bounds_GPa": [30.1, 33.3], "universal_anisotropy_index": 0.62, "bulk_over_shear_modulus": 1.89, "young_moduli_along_x_y_z_GPa": [52.1, 107, 88.3], "linear_compressibilities_along_x_y_z_per_TPa": [10.4, 4.35, 2.75], "longitudinal_sound_speed_km_per_s": 4.58, "transverse_sound_speed_km_per_s": 2.55, "mean_sound_speed_km_per_s": 2.84, "debye_temperature_K": 294, "minimum_lattice_thermal_conductivity_W_per_m_K": 0.65}, "structure": {"cell": {"a": 11.561, "b": 3.909, "c": 11.381, "beta": 112.37}, "sites": [["Y", "2e", 0.0491, 0.25, 0.2056], ["Sc", "2e", 0.1662, 0.25, 0.5957], ["Sc", "2e", 0.437, 0.25, 0.338], ["Sc", "2e", 0.7058, 0.25, 0.9802], ["Se", "2e", 0.1064, 0.25, 0.9684], ["Se", "2e", 0.3923, 0.25, 0.5616], ["Se", "2e", 0.4534, 0.25, 0.113], ["Se", "2e", 0.7418, 0.25, 0.757], ["Se", "2e", 0.7911, 0.25, 0.2385], ["Se", "2e", 0.9264, 0.25, 0.5878]], "relaxed_in": "r²SCAN", "starting_structure": "a calculated one from the Alexandria database"}, "ground_state": {"method": "r²SCAN", "program": "dft", "energy_above_hull_meV_per_atom": 38, "magnetic_order": "none"}, "notes_on_the_results": {"notes": ["The remaining notes are on the crystal's structure and ground state.", "At its size, the gap in r²SCAN is typically 20 to 40% too narrow, by our tests, and can be under half the real one."]}, "run_times": {"this_property": ["r²SCAN relaxation in a fixed cell for the elastic constants, 9 runs (20 atoms, 120 k-points): from 24 s (3 steps) to 4.3 min (5 steps) on 16 vCPUs, summing to 17 min.", "r²SCAN single point for the elastic constants (20 atoms, 120 k-points): 13 s on 16 vCPUs (AMD EPYC).", "Together these used 4.7 vCPU-hours."]}}